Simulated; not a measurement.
{"material": "amorphous As₄₀Se₄₃Te₁₇", "nominal_atomic_percent": {"As": 40.0, "Se": 43.0, "Te": 17.0}, "how_its_cells_were_made": "A learned potential (a NEP) cooled 6 melts of about 100 atoms (starting temperature 1200 K) at 0.7 K/ps, under 0.3 GPa, and another, PET-MAD, annealed them. VASP, in r²SCAN+rVV10 without spin, then relaxed each glass's atoms and volume at 0 K. The melts were cooled under a load, which was chosen to bring six trial glasses near their measured densities. So fast a quench leaves more disorder than a real glass has, and the composition may really crystallise or unmix.", "cell": "Number 1 of 6. One cell's values scatter about the glass's.", "atoms_in_the_cell": {"As": 40, "Se": 43, "Te": 17}, "structure": {"method": "A learned potential's quench, last relaxed in r²SCAN+rVV10 by our DFT code.", "cubic_cell_side_angstrom": 14.456, "positions_angstrom": {"As": [[14.35, 5.62, 2.29], [9.84, 8.13, 1.37], [1.58, 6.3, 9.52], [4.89, 4.63, 14.12], [11.89, 4.97, 11.67], [0.75, 2.71, 0.75], [3.93, 7.7, 12.34], [8.72, 13.66, 10.74], [3.3, 12.63, 11.12], [8.23, 1.77, 1.78], [5.87, 3.21, 3.82], [9.13, 8.84, 4.82], [12.2, 12.98, 9.93], [7.37, 6.49, 7.1], [2.96, 8.29, 8.99], [7.29, 10.87, 1.18], [1.15, 9.45, 1.01], [9.44, 8.1, 11.95], [5.25, 5.49, 3.02], [4.92, 10.69, 0.32], [13.7, 8.15, 0.08], [6.02, 10.02, 6.78], [7.84, 3.17, 12.91], [14.31, 12.2, 5.0], [9.23, 1.49, 5.4], [6.88, 13.88, 13.9], [10.53, 10.95, 7.6], [2.5, 0.71, 8.77], [0.61, 13.35, 1.74], [12.57, 4.61, 3.67], [0.3, 3.3, 9.31], [7.54, 8.7, 8.23], [5.95, 7.71, 9.89], [9.11, 2.64, 9.23], [0.53, 2.75, 5.69], [2.24, 2.56, 12.19], [3.41, 4.33, 1.71], [5.85, 1.57, 7.14], [12.26, 6.46, 9.7], [14.01, 10.64, 12.33]], "Se": [[4.05, 2.18, 2.59], [10.93, 8.85, 6.45], [10.93, 2.91, 10.85], [1.21, 4.36, 13.51], [10.23, 9.91, 2.97], [6.88, 14.21, 1.81], [6.99, 0.46, 5.34], [9.48, 6.2, 2.77], [2.65, 3.16, 8.68], [1.36, 11.24, 13.88], [10.5, 6.27, 13.12], [7.5, 8.53, 0.73], [3.9, 0.16, 6.83], [1.62, 12.31, 9.33], [9.29, 1.49, 14.04], [4.61, 12.95, 14.0], [0.32, 1.64, 11.05], [7.83, 10.81, 5.34], [8.69, 3.82, 5.06], [2.05, 1.0, 14.02], [4.97, 3.57, 6.02], [7.25, 2.26, 10.76], [5.16, 8.32, 5.3], [12.82, 11.2, 8.35], [14.28, 7.41, 10.73], [4.09, 0.39, 10.59], [8.19, 11.88, 13.64], [13.45, 2.4, 3.84], [7.72, 6.55, 11.15], [1.31, 9.2, 7.55], [5.51, 5.79, 8.46], [12.58, 13.83, 5.38], [13.75, 12.93, 11.8], [5.71, 2.37, 13.73], [6.68, 5.38, 1.08], [13.79, 11.53, 2.66], [10.36, 11.86, 11.0], [11.1, 8.49, 10.27], [9.74, 0.23, 8.84], [13.15, 7.71, 2.38], [3.19, 5.66, 11.19], [2.53, 9.31, 11.21], [9.97, 0.84, 3.21]], "Te": [[10.39, 12.55, 5.46], [11.01, 4.35, 1.56], [12.64, 14.13, 1.29], [14.42, 5.3, 6.3], [13.66, 1.57, 7.65], [9.32, 5.6, 8.65], [2.97, 7.61, 0.39], [6.99, 12.79, 8.96], [2.58, 11.39, 7.15], [10.7, 4.76, 6.34], [3.19, 9.54, 4.17], [1.46, 14.12, 4.27], [1.66, 5.93, 4.24], [5.33, 11.12, 10.34], [4.04, 11.63, 2.64], [12.75, 2.13, 14.39], [12.07, 10.15, 14.05]]}}, "density": {"method": "The volume that VASP's r²SCAN+rVV10 gave after the learned potential's quench.", "known_error": "It was about 4% under the measured density in 32 chalcogenide glasses and films.", "g_per_cm3": 4.71}, "thermal_conductivity": {"method": "Calculated by the harmonic theory of Allen and Feldman, in r²SCAN+rVV10 without spin, by our plane-wave PAW DFT code. That relaxed the cell's atoms again at its volume, to 0.003 eV/Å, and found its force constants by perturbation theory, at 300 eV and Γ. They were interpolated to 4×4×4 wavevectors, with the long-ranged forces of the Born charges. A mode's diffusivity sums its couplings to the others by the heat flux, and we gave that sum's delta function a Gaussian's standard deviation of 0.36 meV, which is four spacings of the lower half of the modes. The modes have Bose–Einstein statistics, and the structure is frozen at every temperature. Anharmonicity, the long free paths of sound waves, any electrons' heat and a film's interfaces are left out.", "known_error": "It usually reads low, and it failed its check on changes. For about 35 chalcogenide glasses and films at room temperature, it gave a median of about 0.75 of the measured value, and 0.6 to 1.15 for eight in ten. Most bulk selenides read about 0.7, as did Ge₂Sb₂Te₅, the best-measured film, while one laboratory's films and two Te-rich glasses mostly read high. It followed the changes among bulk Ge–Ga–Se glasses, but among like tellurides it did worse than assuming none. Other temperatures are unchecked, and many such glasses soften or crystallise below 600 K.", "at_300_k_w_per_m_k": 0.132, "along_x_y_and_z_at_300_k_w_per_m_k": [0.126, 0.134, 0.135], "by_temperature_w_per_m_k": {"100 K": 0.12, "150 K": 0.127, "200 K": 0.13, "250 K": 0.131, "300 K": 0.132, "400 K": 0.133, "500 K": 0.133, "600 K": 0.133}}, "dielectric_response": {"method": "Perturbation theory in r²SCAN+rVV10 by our DFT code, on one shifted k-point, with the ions' part from the harmonic modes at Γ. One soft mode can dominate that part in a cell.", "known_error": "These weren't checked against measurements, and defect levels in a quenched cell's gap can inflate them. In 99 chalcogenide cells the electronic constant was a median 6% above that of a method in VASP, and the static one 9%.", "electronic_dielectric_constant": 10.1, "static_dielectric_constant": 14.1, "mean_born_charges_e": {"As": 1.48, "Se": -1.28, "Te": -0.25}}, "run_times": ["r²SCAN+rVV10 relaxation, perturbation theory with a field and Allen–Feldman sums in our DFT code (100 atoms): 1,272 s on 16 vCPUs (AMD EPYC)."]}